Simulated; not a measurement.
{"formula": "MgRu2Si", "space_group": "Cmcm", "property": "electric field gradients and quadrupole couplings", "method": {"name": "r²SCAN", "program": "dft", "known_error": "In our tests on 74 crystals, 83 quadrupole couplings of various elements lay typically 10% from the measured ones, and within 25% four times in five, though small ones can be far off."}, "notes": ["The gradients are for atoms at rest. Vzz is the tensor's principal value of largest size. A coupling is the size of eQVzz/h, for the isotope's tabulated quadrupole moment Q (Stone, IAEA, INDC(NDS)-0833, 2021)."], "caution": "Some of these results are doubtful; see the notes after them.", "structure": {"cell": {"a": 2.997, "b": 10.78, "c": 7.018}, "sites": [["Mg", "4c", 0, 0.025, 0.25], ["Ru", "8f", 0, 0.3602, 0.0223], ["Si", "4c", 0, 0.7689, 0.25]], "relaxed_in": "r²SCAN", "starting_structure": "a calculated one from the Open Quantum Materials Database"}, "values": {"sites": {"Mg": {"Vzz_1e21_V_per_m2": -0.62, "asymmetry": 0.95, "Vzz_axis": "along c", "isotope": "25Mg", "quadrupole_coupling_size_MHz": 2.96, "highest_NQR_line_MHz": 0.791}, "Ru": {"Vzz_1e21_V_per_m2": 1.19, "asymmetry": 0.23, "isotope": "101Ru", "quadrupole_coupling_size_MHz": 13.3, "highest_NQR_line_MHz": 3.94}, "Si": {"Vzz_1e21_V_per_m2": -3.33, "asymmetry": 0.94}}}, "ground_state": {"method": "r²SCAN", "program": "dft", "energy_above_hull_meV_per_atom": 21, "magnetic_order": "none"}, "notes_on_the_results": {"notes": ["At Ru and Si, a coarser mesh of k-points may change the gradient by up to a quarter, or by 0.04 × 10²¹ V/m² where it is small.", "Where the asymmetry is near 1, Vzz's sign and axis say little.", "The remaining notes are on the crystal's structure and ground state.", "Learned potentials relaxed some other structures of this formula and put them higher, and DFT didn't calculate them, so one may still be lower."]}, "run_times": {"this_property": ["r²SCAN single point with electric field gradients, 2 runs (8 atoms): 13 s (1,764 k-points) and 21 s (3,402 k-points) on 16 vCPUs (AMD EPYC)."]}}